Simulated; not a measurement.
{"formula": "Ag2BeSnSe4", "space_group": "I-4", "property": "Pockels effect", "method": {"name": "r²SCAN perturbation theory for χ⁽²⁾, the Raman tensors and the Born charges, and r²SCAN+rVV10 finite displacements for the vibrations at Γ, in a clamped cell at 0 K and at low optical frequency", "program": "The DFT code, with our own scripts for combining those by Veithen, Gonze and Ghosez's formula", "known_error": "In our tests on three crystals whose gaps in r²SCAN are under 1.5 eV, CdSe's r was 0.9 times the measured one, GaAs's 1.4 times, and CuCl's had the wrong sign."}, "notes": ["r is in Voigt's notation, with x, y and z along a, b and c. Symmetry gives the entries that aren't listed, and all change sign in the inverted crystal.", "Each largest value is over all polarisations of the light and directions of the field. The field's sense, which isn't given, is the one that makes r positive, and its parts' signs follow that.", "A field E changes the refractive index n by −n³rE/2.", "The values leave out spin–orbit coupling.", "The remaining notes are on the crystal's structure and ground state.", "r²SCAN+rVV10 puts Cu's and Ag's filled d levels too high, so such a compound's gap is typically 0.6 to 1.1 eV too narrow, and can close."], "values": {"largest_r_pm_per_V": 7.98, "largest_n3r_pm_per_V": 190, "largest_n3r_over_the_permittivity_along_the_field_pm_per_V": 17.4, "of_the_largest_r": {"light_polarised": "at θ = 53° from z and φ = 25° from x", "field": "at θ = 58° from z and φ = 30° from x", "electrons_part_pm_per_V": 6.7, "ions_part_pm_per_V": 1.29, "clamped_permittivity_along_the_field": 10.9, "vibrations_that_give_most": [{"frequency_cm-1": 139, "part_pm_per_V": 1.49, "kinetic_energy": "54% on Se and 35% on Ag"}, {"frequency_cm-1": 148, "part_pm_per_V": 0.52, "kinetic_energy": "66% on Se, 23% on Ag and 11% on Sn"}, {"frequency_cm-1": 230, "part_pm_per_V": -0.51, "kinetic_energy": "60% on Se and 40% on Sn"}]}, "r_pm_per_V": {"r41": -5.78, "r63": -5.03, "r13": -4.29, "r51": -4.04}, "electrons_parts_pm_per_V": {"r41": -4.13, "r63": -4.14, "r13": -4.18, "r51": -4.18}, "ions_parts_pm_per_V": {"r41": -1.65, "r63": -0.89, "r13": -0.11, "r51": 0.14}, "refractive_indices_for_light_polarised": {"across c": 2.877, "along c": 2.879}}, "structure": {"cell": {"a": 5.965, "c": 10.844}, "sites": [["Ag", "2a", 0, 0, 0], ["Ag", "2c", 0, 0.5, 0.25], ["Be", "2b", 0, 0, 0.5], ["Sn", "2d", 0, 0.5, 0.75], ["Se", "8g", 0.2159, 0.227, 0.6127]], "relaxed_in": "r²SCAN+rVV10", "starting_structure": "a calculated one from the Alexandria database"}, "ground_state": {"method": "r²SCAN+rVV10", "program": "dft", "energy_above_hull_meV_per_atom": 15, "magnetic_order": "none"}, "notes_on_the_results": {"notes": ["The electrons' response keeps r²SCAN's own gap, which is about 0.9 eV on its k-mesh, though a mesh can miss the band edges. The cell is clamped, as above its acoustic resonances, so the part that a piezoelectric strain adds is left out.", "The product n³r is largest for about the same light and field as r.", "The ratio of n³r to the clamped permittivity along the field is largest for about the same light and field as r."]}, "run_times": {"this_property": ["r²SCAN DFPT Raman tensors and χ⁽²⁾ with their ground state (8 atoms, 4×4×4 k-mesh, 10×10×10 k-mesh for the density and further k-points of its own for the field's response): 11 min on 16 vCPUs (AMD EPYC).", "r²SCAN+rVV10 finite-difference Γ-point phonons with their ground state (8 atoms, 128 k-points): 94 s on 16 vCPUs (AMD EPYC).", "r²SCAN DFPT permittivity and Born charges with their ground state (8 atoms, 128 k-points, 9×9×9 k-mesh for the density and further k-points of its own for the field's response): 70 s on 16 vCPUs (AMD EPYC).", "Together these used 3.6 vCPU-hours."]}}